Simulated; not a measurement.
{"formula": "YTiP2", "space_group": "R-3m", "property": "orbital make-up of the electronic states", "method": {"name": "r²SCAN, with Löwdin's projections of the states", "program": "our DFT code", "known_error": "In our tests on 61 crystals, our DFT code and VASP agreed within 0.05 eV on a centre and 1 point on a share nine times in ten, but another choice of orbitals often changes a share by 10 to 60% of itself, and typically moves a centre by 0.1 eV, or by 0.3 for an early metal's d and 0.7 for a metal's p."}, "notes": ["Our DFT code projects the states on free atoms' orbitals, made orthogonal by Löwdin's method, and our own script averages over energy, so counts and shares are approximate.", "A shell's centre is the mean energy of the middle 80% of its filled states, over all its element's atoms, and its marks are the means around their 10% and 90% points. Its count includes its share of the bonds, so a formally empty shell has one too.", "Energies are from the Fermi level, and states are counted down to −17 eV. A shell may have gaps between its marks, so its centre is a mean and needn't be a level. Weight in a distant band can pull a mark far out, and the centre too.", "Densities of states are of both spins, and are converged to about 5%, except beside narrow peaks and in dips. Those at the Fermi level are averaged over about 0.1 eV, so beside a steep edge they take in its tail.", "The rest of the states lies in shells that aren't named, such as most elements' outer s, or in no orbital, as between the atoms. Most metals' empty p shells aren't projected on, so their neighbours' counts and shares take in part of that weight.", "The d shell of Y is wide enough to take in part of the neighbours' states, so its weight in the filled states and at the Fermi level can be too high."], "caution": "The crystal's structure or ground state is in some doubt; see the notes after the results.", "structure": {"cell": {"a": 3.75, "c": 18.511}, "sites": [["Y", "3a", 0, 0, 0], ["Ti", "3b", 0, 0, 0.5], ["P", "6c", 0, 0, 0.2398]], "relaxed_in": "r²SCAN", "starting_structure": "a calculated one from the Alexandria database"}, "values": {"filled_shells": {"Y 4d": {"electrons_per_atom": 2.2, "centre_eV": null, "lower_mark_eV": null, "upper_mark_eV": -1.1}, "Ti 3d": {"electrons_per_atom": 2.8, "centre_eV": -2.78, "lower_mark_eV": -6.4, "upper_mark_eV": -0.3}, "P 3p": {"electrons_per_atom": 3.9, "centre_eV": -3.41, "lower_mark_eV": -5.0, "upper_mark_eV": -1.9}}, "states_at_the_fermi_level_per_eV_per_atom": 0.49, "mean_states_per_eV_per_atom_in_ranges_from_the_fermi_level": {"−1.5 to 0 eV": 0.22, "−0.3 to 0 eV": 0.41, "0 to 0.3 eV": 0.58, "0 to 1.5 eV": 0.86}, "shares_at_the_fermi_level_percent": {"Ti 3d": 67, "Y 4d": 15, "P 3p": 12, "the rest": 6}, "states_at_the_fermi_level_per_eV_per_atom_of_its_element": {"Y 4d": 0.29, "Ti 3d": 1.32, "P 3p": 0.12}}, "ground_state": {"method": "r²SCAN", "program": "our DFT code", "energy_above_hull_meV_per_atom": 108, "magnetic_order": "antiferromagnetic", "kind_of_order_is_decided_in_this_method": false}, "notes_on_the_results": {"notes": ["Part of Y 4d lies far down, among the s bands, which pull its lower mark down to −10.0 eV, and can pull its centre too, which comes out at −3.71 eV, so neither is given as a value.", "Within 1.5 eV of the Fermi level the density of states, per eV and atom and averaged over about 0.1 eV, is highest (1.83) at +1.15 eV. It stays above half of that from +0.83 to +1.33 eV. Within 1.5 eV of the Fermi level it is lowest (0.13) at −1.05 eV.", "The remaining notes are on the crystal's structure and ground state.", "The magnetic order is undecided, since the lowest states are too close to rank with confidence. Only some starts reach its moments, and DFT often gives such a metal moments that the real one lacks, so this one's may not be real."]}, "run_times": {"this_property": ["Our DFT code, r²SCAN single point with density of states (8 atoms, 11×11×11 k-mesh, 20×20×20 k-mesh for the density of states, spin-polarised): 35 s on 16 vCPUs (AMD EPYC)."]}}